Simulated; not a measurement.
{"series": "Responses to fields and strains: AlN with n Y on cation sites, in a cell of 48 formula units, stress-free", "what_changes": "the number n", "about": "These values are gathered from the members' own records, and the series may have further members that aren't given here. A pair of members is compared in the methods that have both. The methods disagree on it if two put it in opposite orders, each by more than any stated margin, and it's otherwise too close to tell if one is within that margin. Signs are counted likewise. A percentage is null where the mean size is within the margin. Agreement between methods doesn't show that they're right.", "quantities": [{"quantity": "the wurtzite phase's static permittivity along c", "methods_and_checks": ["DFT, for one domain at 0 K, from structures that the learned potential PET-MAD proposed. Each functional has its own relaxations. Against measurements, the static permittivity of stress-free cells in r²SCAN+rVV10 had errors of −35 to +15% (9 values) in AlN and its alloys."], "members": [{"member": "n = 0 (Al48N48)", "r²SCAN+rVV10": 9.15, "r²SCAN": 9.17, "PBEsol": 9.79, "LDA": 9.53, "HSE06": 9.15}, {"member": "n = 2 (Al46Y2N48)", "r²SCAN+rVV10": 9.63, "r²SCAN": 9.66, "PBEsol": 10.31, "LDA": 10.04, "HSE06": 9.62}, {"member": "n = 4 (Al44Y4N48)", "r²SCAN+rVV10": 10.26, "r²SCAN": 10.29, "PBEsol": 10.96, "LDA": 10.69, "HSE06": 10.24}, {"member": "n = 8 (Al40Y8N48)", "r²SCAN+rVV10": 11.35, "r²SCAN": 11.4, "PBEsol": 12.12, "LDA": 11.83, "HSE06": 11.34}, {"member": "n = 12 (Al36Y12N48)", "r²SCAN+rVV10": 12.49, "r²SCAN": 12.56, "PBEsol": 13.34, "LDA": 13.04, "HSE06": 12.49}, {"member": "n = 16 (Al32Y16N48)", "r²SCAN+rVV10": 13.79, "r²SCAN": 13.89, "PBEsol": 14.58, "LDA": 14.22, "HSE06": 13.82}, {"member": "n = 20 (Al28Y20N48)", "r²SCAN+rVV10": 14.44, "r²SCAN": 14.46, "PBEsol": 15.23, "LDA": 14.92, "HSE06": 14.4}, {"member": "n = 24 (Al24Y24N48)", "r²SCAN+rVV10": 16.33, "r²SCAN": 16.35, "PBEsol": 17.28, "LDA": 16.95, "HSE06": 16.43}], "agreement": {"margin": 0.05, "all methods": {"on_each_member's_sign": {"agree": 8, "disagree": 0}, "on_each_pair's_order": {"agree": 28, "disagree": 0}}, "r²SCAN against r²SCAN+rVV10": {"on_each_member's_sign": {"agree": 8, "disagree": 0}, "on_each_pair's_order": {"agree": 28, "disagree": 0}, "mean_difference": 0.0425, "mean_absolute_difference_as_percent_of_the_mean_size": 0.3, "mean_absolute_difference_in_changes_between_members_as_percent_of_their_mean_size": 1.0}, "PBEsol against r²SCAN+rVV10": {"on_each_member's_sign": {"agree": 8, "disagree": 0}, "on_each_pair's_order": {"agree": 28, "disagree": 0}, "mean_difference": 0.771, "mean_absolute_difference_as_percent_of_the_mean_size": 6.3, "mean_absolute_difference_in_changes_between_members_as_percent_of_their_mean_size": 3.8}, "LDA against r²SCAN+rVV10": {"on_each_member's_sign": {"agree": 8, "disagree": 0}, "on_each_pair's_order": {"agree": 28, "disagree": 0}, "mean_difference": 0.472, "mean_absolute_difference_as_percent_of_the_mean_size": 3.9, "mean_absolute_difference_in_changes_between_members_as_percent_of_their_mean_size": 3.0}, "HSE06 against r²SCAN+rVV10": {"on_each_member's_sign": {"agree": 8, "disagree": 0}, "on_each_pair's_order": {"agree": 28, "disagree": 0}, "mean_difference": 0.00625, "mean_absolute_difference_as_percent_of_the_mean_size": 0.2, "mean_absolute_difference_in_changes_between_members_as_percent_of_their_mean_size": 1.5}}}, {"quantity": "the wurtzite phase's e33, in C/m²", "methods_and_checks": ["DFT, for one domain at 0 K, from structures that the learned potential PET-MAD proposed. Each functional has its own relaxations. Against measurements, the constants e of stress-free cells in r²SCAN+rVV10 had errors of −13 to +24% (14 values) in AlN and its alloys."], "members": [{"member": "n = 0 (Al48N48)", "r²SCAN+rVV10": 1.51, "r²SCAN": 1.46, "PBEsol": 1.59, "LDA": 1.64, "HSE06": 1.53}, {"member": "n = 2 (Al46Y2N48)", "r²SCAN+rVV10": 1.59, "r²SCAN": 1.54, "PBEsol": 1.67, "LDA": 1.74, "HSE06": 1.62}, {"member": "n = 4 (Al44Y4N48)", "r²SCAN+rVV10": 1.71, "r²SCAN": 1.66, "PBEsol": 1.8, "LDA": 1.87, "HSE06": 1.74}, {"member": "n = 8 (Al40Y8N48)", "r²SCAN+rVV10": 1.79, "r²SCAN": 1.74, "PBEsol": 1.91, "LDA": 1.98, "HSE06": 1.83}, {"member": "n = 12 (Al36Y12N48)", "r²SCAN+rVV10": 1.92, "r²SCAN": 1.86, "PBEsol": 2.05, "LDA": 2.13, "HSE06": 1.94}, {"member": "n = 16 (Al32Y16N48)", "r²SCAN+rVV10": 2.1, "r²SCAN": 2.04, "PBEsol": 2.23, "LDA": 2.31, "HSE06": 2.13}, {"member": "n = 20 (Al28Y20N48)", "r²SCAN+rVV10": 2.31, "r²SCAN": 2.24, "PBEsol": 2.42, "LDA": 2.5, "HSE06": 2.35}, {"member": "n = 24 (Al24Y24N48)", "r²SCAN+rVV10": 2.64, "r²SCAN": 2.56, "PBEsol": 2.77, "LDA": 2.86, "HSE06": 2.67}], "agreement": {"margin": 0.015, "all methods": {"on_each_member's_sign": {"agree": 8, "disagree": 0}, "on_each_pair's_order": {"agree": 28, "disagree": 0}}, "r²SCAN against r²SCAN+rVV10": {"on_each_member's_sign": {"agree": 8, "disagree": 0}, "on_each_pair's_order": {"agree": 28, "disagree": 0}, "mean_difference": -0.0587, "mean_absolute_difference_as_percent_of_the_mean_size": 3.0, "mean_absolute_difference_in_changes_between_members_as_percent_of_their_mean_size": 2.7}, "PBEsol against r²SCAN+rVV10": {"on_each_member's_sign": {"agree": 8, "disagree": 0}, "on_each_pair's_order": {"agree": 28, "disagree": 0}, "mean_difference": 0.109, "mean_absolute_difference_as_percent_of_the_mean_size": 5.6, "mean_absolute_difference_in_changes_between_members_as_percent_of_their_mean_size": 5.7}, "LDA against r²SCAN+rVV10": {"on_each_member's_sign": {"agree": 8, "disagree": 0}, "on_each_pair's_order": {"agree": 28, "disagree": 0}, "mean_difference": 0.182, "mean_absolute_difference_as_percent_of_the_mean_size": 9.4, "mean_absolute_difference_in_changes_between_members_as_percent_of_their_mean_size": 8.4}, "HSE06 against r²SCAN+rVV10": {"on_each_member's_sign": {"agree": 8, "disagree": 0}, "on_each_pair's_order": {"agree": 28, "disagree": 0}, "mean_difference": 0.03, "mean_absolute_difference_as_percent_of_the_mean_size": 1.5, "mean_absolute_difference_in_changes_between_members_as_percent_of_their_mean_size": 1.9}}}, {"quantity": "the wurtzite phase's d33 with its plane clamped, in pm/V", "methods_and_checks": ["DFT, for one domain at 0 K, from structures that the learned potential PET-MAD proposed. Each functional has its own relaxations. Against measurements, the constants d of stress-free cells in r²SCAN+rVV10 had errors of −22 to +28% (9 values) in AlN and its alloys."], "members": [{"member": "n = 0 (Al48N48)", "r²SCAN+rVV10": 3.92, "r²SCAN": 3.81, "PBEsol": 4.48, "LDA": 4.43, "HSE06": 4.02}, {"member": "n = 2 (Al46Y2N48)", "r²SCAN+rVV10": 4.47, "r²SCAN": 4.34, "PBEsol": 5.12, "LDA": 5.08, "HSE06": 4.6}, {"member": "n = 4 (Al44Y4N48)", "r²SCAN+rVV10": 5.2, "r²SCAN": 5.05, "PBEsol": 5.99, "LDA": 5.94, "HSE06": 5.35}, {"member": "n = 8 (Al40Y8N48)", "r²SCAN+rVV10": 6.15, "r²SCAN": 5.98, "PBEsol": 7.18, "LDA": 7.12, "HSE06": 6.38}, {"member": "n = 12 (Al36Y12N48)", "r²SCAN+rVV10": 7.3, "r²SCAN": 7.11, "PBEsol": 8.56, "LDA": 8.47, "HSE06": 7.49}, {"member": "n = 16 (Al32Y16N48)", "r²SCAN+rVV10": 9.25, "r²SCAN": 9.01, "PBEsol": 10.75, "LDA": 10.6, "HSE06": 9.48}, {"member": "n = 20 (Al28Y20N48)", "r²SCAN+rVV10": 11.87, "r²SCAN": 11.48, "PBEsol": 13.52, "LDA": 13.38, "HSE06": 12.26}, {"member": "n = 24 (Al24Y24N48)", "r²SCAN+rVV10": 15.17, "r²SCAN": 14.75, "PBEsol": 17.29, "LDA": 16.97, "HSE06": 15.51}], "agreement": {"margin": 0.05, "all methods": {"on_each_member's_sign": {"agree": 8, "disagree": 0}, "on_each_pair's_order": {"agree": 28, "disagree": 0}}, "r²SCAN against r²SCAN+rVV10": {"on_each_member's_sign": {"agree": 8, "disagree": 0}, "on_each_pair's_order": {"agree": 28, "disagree": 0}, "mean_difference": -0.225, "mean_absolute_difference_as_percent_of_the_mean_size": 2.8, "mean_absolute_difference_in_changes_between_members_as_percent_of_their_mean_size": 2.9}, "PBEsol against r²SCAN+rVV10": {"on_each_member's_sign": {"agree": 8, "disagree": 0}, "on_each_pair's_order": {"agree": 28, "disagree": 0}, "mean_difference": 1.2, "mean_absolute_difference_as_percent_of_the_mean_size": 15.1, "mean_absolute_difference_in_changes_between_members_as_percent_of_their_mean_size": 14.2}, "LDA against r²SCAN+rVV10": {"on_each_member's_sign": {"agree": 8, "disagree": 0}, "on_each_pair's_order": {"agree": 28, "disagree": 0}, "mean_difference": 1.08, "mean_absolute_difference_as_percent_of_the_mean_size": 13.7, "mean_absolute_difference_in_changes_between_members_as_percent_of_their_mean_size": 12.1}, "HSE06 against r²SCAN+rVV10": {"on_each_member's_sign": {"agree": 8, "disagree": 0}, "on_each_pair's_order": {"agree": 28, "disagree": 0}, "mean_difference": 0.22, "mean_absolute_difference_as_percent_of_the_mean_size": 2.8, "mean_absolute_difference_in_changes_between_members_as_percent_of_their_mean_size": 2.6}}}, {"quantity": "the wurtzite phase's thickness coupling kt², in %", "methods_and_checks": ["DFT, for one domain at 0 K, from structures that the learned potential PET-MAD proposed. Each functional has its own relaxations. Against measurements, the coupling of stress-free cells in r²SCAN+rVV10 had errors of −4 to +94% (7 values) in AlN and its alloys."], "members": [{"member": "n = 0 (Al48N48)", "r²SCAN+rVV10": 6.8, "r²SCAN": 6.4, "PBEsol": 7.6, "LDA": 7.9, "HSE06": 7.1}, {"member": "n = 2 (Al46Y2N48)", "r²SCAN+rVV10": 7.7, "r²SCAN": 7.3, "PBEsol": 8.6, "LDA": 9.0, "HSE06": 8.0}, {"member": "n = 4 (Al44Y4N48)", "r²SCAN+rVV10": 8.9, "r²SCAN": 8.4, "PBEsol": 10.0, "LDA": 10.5, "HSE06": 9.3}, {"member": "n = 8 (Al40Y8N48)", "r²SCAN+rVV10": 9.9, "r²SCAN": 9.3, "PBEsol": 11.3, "LDA": 11.8, "HSE06": 10.4}, {"member": "n = 12 (Al36Y12N48)", "r²SCAN+rVV10": 11.2, "r²SCAN": 10.7, "PBEsol": 13.0, "LDA": 13.5, "HSE06": 11.6}, {"member": "n = 16 (Al32Y16N48)", "r²SCAN+rVV10": 13.7, "r²SCAN": 13.0, "PBEsol": 15.7, "LDA": 16.3, "HSE06": 14.1}, {"member": "n = 20 (Al28Y20N48)", "r²SCAN+rVV10": 17.7, "r²SCAN": 16.7, "PBEsol": 19.5, "LDA": 20.2, "HSE06": 18.4}, {"member": "n = 24 (Al24Y24N48)", "r²SCAN+rVV10": 21.7, "r²SCAN": 20.7, "PBEsol": 23.8, "LDA": 24.5, "HSE06": 22.1}], "agreement": {"margin": 0.15, "all methods": {"on_each_member's_sign": {"agree": 8, "disagree": 0}, "on_each_pair's_order": {"agree": 28, "disagree": 0}}, "r²SCAN against r²SCAN+rVV10": {"on_each_member's_sign": {"agree": 8, "disagree": 0}, "on_each_pair's_order": {"agree": 28, "disagree": 0}, "mean_difference": -0.637, "mean_absolute_difference_as_percent_of_the_mean_size": 5.2, "mean_absolute_difference_in_changes_between_members_as_percent_of_their_mean_size": 4.6}, "PBEsol against r²SCAN+rVV10": {"on_each_member's_sign": {"agree": 8, "disagree": 0}, "on_each_pair's_order": {"agree": 28, "disagree": 0}, "mean_difference": 1.49, "mean_absolute_difference_as_percent_of_the_mean_size": 12.2, "mean_absolute_difference_in_changes_between_members_as_percent_of_their_mean_size": 10.1}, "LDA against r²SCAN+rVV10": {"on_each_member's_sign": {"agree": 8, "disagree": 0}, "on_each_pair's_order": {"agree": 28, "disagree": 0}, "mean_difference": 2.01, "mean_absolute_difference_as_percent_of_the_mean_size": 16.5, "mean_absolute_difference_in_changes_between_members_as_percent_of_their_mean_size": 12.6}, "HSE06 against r²SCAN+rVV10": {"on_each_member's_sign": {"agree": 8, "disagree": 0}, "on_each_pair's_order": {"agree": 28, "disagree": 0}, "mean_difference": 0.425, "mean_absolute_difference_as_percent_of_the_mean_size": 3.5, "mean_absolute_difference_in_changes_between_members_as_percent_of_their_mean_size": 2.2}}}, {"quantity": "the wurtzite phase's C33, in GPa", "methods_and_checks": ["DFT, for one domain at 0 K, from structures that the learned potential PET-MAD proposed. Each functional has its own relaxations. Against measurements, the stiffness of stress-free cells in r²SCAN+rVV10 had errors of −16 to +14% (19 values) in AlN and its alloys."], "members": [{"member": "n = 0 (Al48N48)", "r²SCAN+rVV10": 384.0, "r²SCAN": 384.0, "PBEsol": 354.0, "LDA": 371.0, "HSE06": 381.0}, {"member": "n = 2 (Al46Y2N48)", "r²SCAN+rVV10": 355.0, "r²SCAN": 355.0, "PBEsol": 326.0, "LDA": 341.0, "HSE06": 352.0}, {"member": "n = 4 (Al44Y4N48)", "r²SCAN+rVV10": 329.0, "r²SCAN": 328.0, "PBEsol": 301.0, "LDA": 315.0, "HSE06": 325.0}, {"member": "n = 8 (Al40Y8N48)", "r²SCAN+rVV10": 291.0, "r²SCAN": 291.0, "PBEsol": 265.0, "LDA": 278.0, "HSE06": 287.0}, {"member": "n = 12 (Al36Y12N48)", "r²SCAN+rVV10": 263.0, "r²SCAN": 262.0, "PBEsol": 240.0, "LDA": 251.0, "HSE06": 260.0}, {"member": "n = 16 (Al32Y16N48)", "r²SCAN+rVV10": 227.0, "r²SCAN": 227.0, "PBEsol": 208.0, "LDA": 218.0, "HSE06": 224.0}, {"member": "n = 20 (Al28Y20N48)", "r²SCAN+rVV10": 195.0, "r²SCAN": 195.0, "PBEsol": 179.0, "LDA": 187.0, "HSE06": 192.0}, {"member": "n = 24 (Al24Y24N48)", "r²SCAN+rVV10": 174.0, "r²SCAN": 173.0, "PBEsol": 160.0, "LDA": 169.0, "HSE06": 172.0}], "agreement": {"margin": 1.5, "all methods": {"on_each_member's_sign": {"agree": 8, "disagree": 0}, "on_each_pair's_order": {"agree": 28, "disagree": 0}}, "r²SCAN against r²SCAN+rVV10": {"on_each_member's_sign": {"agree": 8, "disagree": 0}, "on_each_pair's_order": {"agree": 28, "disagree": 0}, "mean_difference": -0.375, "mean_absolute_difference_as_percent_of_the_mean_size": 0.1, "mean_absolute_difference_in_changes_between_members_as_percent_of_their_mean_size": 0.6}, "PBEsol against r²SCAN+rVV10": {"on_each_member's_sign": {"agree": 8, "disagree": 0}, "on_each_pair's_order": {"agree": 28, "disagree": 0}, "mean_difference": -23.1, "mean_absolute_difference_as_percent_of_the_mean_size": 8.3, "mean_absolute_difference_in_changes_between_members_as_percent_of_their_mean_size": 7.9}, "LDA against r²SCAN+rVV10": {"on_each_member's_sign": {"agree": 8, "disagree": 0}, "on_each_pair's_order": {"agree": 28, "disagree": 0}, "mean_difference": -11.0, "mean_absolute_difference_as_percent_of_the_mean_size": 4.0, "mean_absolute_difference_in_changes_between_members_as_percent_of_their_mean_size": 4.1}, "HSE06 against r²SCAN+rVV10": {"on_each_member's_sign": {"agree": 8, "disagree": 0}, "on_each_pair's_order": {"agree": 28, "disagree": 0}, "mean_difference": -3.12, "mean_absolute_difference_as_percent_of_the_mean_size": 1.1, "mean_absolute_difference_in_changes_between_members_as_percent_of_their_mean_size": 0.7}}}]}